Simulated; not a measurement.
{"formula": "C3H4F3NO", "space_group": "P2_1/c", "property": "orbital make-up of the electronic states", "method": {"name": "r²SCAN+rVV10, with Löwdin's projections of the states", "program": "our DFT code", "known_error": "In our tests on 61 crystals, our DFT code and VASP agreed within 0.05 eV on a centre and 1 point on a share nine times in ten, but another choice of orbitals often changes a share by 10 to 60% of itself, and typically moves a centre by 0.1 eV, or by 0.3 for an early metal's d and 0.7 for a metal's p."}, "notes": ["Our DFT code projects the states on free atoms' orbitals, made orthogonal by Löwdin's method, and our own script averages over energy, so counts and shares are approximate.", "A shell's centre is the mean energy of the middle 80% of its filled states, over all its element's atoms, and its marks are the means around their 10% and 90% points. Its count includes its share of the bonds, so a formally empty shell has one too.", "What a shell has below the lowest energy that is counted, as in the 2s bands of N, O and F, is left out, so its count can be short.", "Energies are from the valence-band top, and states are counted down to −12 eV. A shell may have gaps between its marks, so its centre is a mean and needn't be a level. Weight in a distant band can pull a mark far out, and the centre too.", "The shares of the highest filled and the lowest empty state are means over any states that are degenerate with them. Those within 0.3 eV can differ, since a flatter band nearby can outweigh that state.", "The rest of the states lies in shells that aren't named, such as most elements' outer s, or in no orbital, as between the atoms.", "The remaining notes are on the crystal's structure and ground state.", "In a crystal of molecules, the gap in r²SCAN+rVV10 was typically 35 to 45% narrower than by G₀W₀ in our tests."], "values": {"filled_shells": {"C 2p": {"electrons_per_atom": 2.1, "centre_eV": -5.97, "lower_mark_eV": -9.1, "upper_mark_eV": -3.1}, "H 1s": {"electrons_per_atom": 0.6, "centre_eV": -5.81, "lower_mark_eV": -9.5, "upper_mark_eV": -1.9}, "O 2p": {"electrons_per_atom": 4.7, "centre_eV": -2.5, "lower_mark_eV": -6.2, "upper_mark_eV": -0.2}, "N 2p": {"electrons_per_atom": 3.8, "centre_eV": -4.87, "lower_mark_eV": -9.7, "upper_mark_eV": -0.3}, "F 2p": {"electrons_per_atom": 5.3, "centre_eV": -5.52, "lower_mark_eV": -9.4, "upper_mark_eV": -3.6}}, "shares_within_0.3_eV_of_the_valence_band_top_percent": {"O 2p": 60, "N 2p": 26, "H 1s": 6, "C 2p": 4, "F 2p": 1, "the rest": 3}, "shares_within_0.3_eV_of_the_conduction_band_bottom_percent": {"C 2p": 57, "O 2p": 19, "N 2p": 14, "H 1s": 2, "F 2p": 1, "the rest": 7}, "shares_of_the_highest_filled_state_percent": {"O 2p": 74, "N 2p": 14, "H 1s": 7, "C 2p": 2, "F 2p": 1, "the rest": 2}, "shares_of_the_lowest_empty_state_percent": {"C 2p": 60, "O 2p": 17, "N 2p": 13, "H 1s": 3, "F 2p": 1, "the rest": 7}}, "structure": {"cell": {"a": 4.681, "b": 16.463, "c": 6.492, "beta": 109.58}, "sites": [["C", "4e", 0.0432, 0.2449, 0.0433], ["C", "4e", 0.2747, 0.6244, 0.524], ["C", "4e", 0.2818, 0.5733, 0.7189], ["H", "4e", 0.0446, 0.1902, 0.505], ["H", "4e", 0.0942, 0.6015, 0.3813], ["H", "4e", 0.4007, 0.7418, 0.6586], ["H", "4e", 0.4921, 0.6178, 0.4986], ["O", "4e", 0.2666, 0.2102, 0.171], ["N", "4e", 0.221, 0.7085, 0.5594], ["F", "4e", 0.0106, 0.5713, 0.7504], ["F", "4e", 0.3569, 0.004, 0.1935], ["F", "4e", 0.5161, 0.1015, 0.5945]], "relaxed_in": "r²SCAN+rVV10", "starting_structure": "a measured one from the Crystallography Open Database"}, "ground_state": {"method": "r²SCAN+rVV10", "program": "our DFT code", "energy_above_hull_meV_per_atom": 203, "magnetic_order": "none"}, "notes_on_the_results": {"notes": ["The remaining notes are on the crystal's structure and ground state.", "Its volume ends 7% smaller than in the measured structure from which it began. The calculation leaves out thermal and zero-point expansion."]}, "run_times": {"this_property": ["Our DFT code, r²SCAN+rVV10 single point with density of states (48 atoms, 72 k-points, 468-point k-mesh for the density of states): 58 s on 16 vCPUs (AMD EPYC)."]}}